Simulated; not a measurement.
{"formula": "BaLa2O4", "space_group": "Pnma", "property": "shifts of the vibrations at Γ with pressure", "method": {"name": "harmonic modes at Γ, from force constants by perturbation theory in r²SCAN, in cells with 2% less and more volume, with the shape and atoms relaxed", "program": "The DFT code, with our own scripts for the modes and their slopes", "known_error": "In our tests on 14 insulators without moments, half of 62 measured slopes, all under 10 cm⁻¹ per GPa, were met within 0.4, and nine in ten within 1.1."}, "notes": ["A Grüneisen parameter is −d ln ν/d ln V, and a slope is that times the frequency over the bulk modulus, both at zero pressure and 0 K.", "Under 50 cm⁻¹ neither a Grüneisen parameter nor a slope counts as a value, since a small error in the forces can change them much.", "In our tests, two codes' Grüneisen parameters differed by up to 0.15 for lines above 170 cm⁻¹, and mostly by up to 0.4 for those from 90 to 150, and none under 90 was compared. For a line near 90 cm⁻¹ that pressure softens fast, they were −5.9 and −4.4.", "Polar modes are taken at their transverse frequencies.", "The remaining notes are on the crystal's structure and ground state.", "The gap in r²SCAN is typically 20 to 30% too narrow, by our tests."], "caution": "The crystal's structure or ground state is in some doubt; see the notes after the results.", "structure": {"cell": {"a": 10.715, "b": 3.703, "c": 12.652}, "sites": [["Ba", "4c", 0.2508, 0.25, 0.1456], ["La", "4c", 0.0733, 0.25, 0.8851], ["La", "4c", 0.0844, 0.25, 0.3886], ["O", "4c", 0.0684, 0.25, 0.5778], ["O", "4c", 0.2852, 0.25, 0.8219], ["O", "4c", 0.3726, 0.25, 0.5164], ["O", "4c", 0.4915, 0.25, 0.2837]], "relaxed_in": "r²SCAN", "starting_structure": "a calculated one from the Materials Project"}, "values": {"highest_mode_slope_cm-1_per_GPa": 4.4, "highest_mode_gruneisen_parameter": 0.67, "least_gruneisen_parameter_of_modes_from_50_cm-1": -0.6, "modes": [{"frequency_cm-1": 44, "symmetry": "Au", "allowed_in": "neither Raman nor infrared", "gruneisen_parameter": null, "slope_cm-1_per_GPa": null, "kinetic_energy_and_motion": "Ba 62%, La 33%"}, {"frequency_cm-1": 44, "symmetry": "B1g", "allowed_in": "Raman", "gruneisen_parameter": null, "slope_cm-1_per_GPa": null, "kinetic_energy_and_motion": "Ba 90%"}, {"frequency_cm-1": 52, "symmetry": "B3g", "allowed_in": "Raman", "gruneisen_parameter": 5.0, "slope_cm-1_per_GPa": 3.2, "kinetic_energy_and_motion": "Ba 99%"}, {"frequency_cm-1": 53, "symmetry": "B3u", "allowed_in": "infrared", "gruneisen_parameter": 4.0, "slope_cm-1_per_GPa": 2.6, "kinetic_energy_and_motion": "La 63%, O 31%"}, {"frequency_cm-1": 54, "symmetry": "B2u", "allowed_in": "infrared", "gruneisen_parameter": 6.2, "slope_cm-1_per_GPa": 4.0, "kinetic_energy_and_motion": "Ba 59%, La 39%"}, {"frequency_cm-1": 55, "symmetry": "Ag", "allowed_in": "Raman", "gruneisen_parameter": -0.6, "slope_cm-1_per_GPa": -0.4, "kinetic_energy_and_motion": "La 69%, Ba 19%"}, {"frequency_cm-1": 61, "symmetry": "B1u", "allowed_in": "infrared", "gruneisen_parameter": 1.3, "slope_cm-1_per_GPa": 1.0, "kinetic_energy_and_motion": "Ba 46%, La 46%"}, {"frequency_cm-1": 63, "symmetry": "Au", "allowed_in": "neither Raman nor infrared", "gruneisen_parameter": 3.6, "slope_cm-1_per_GPa": 2.8, "kinetic_energy_and_motion": "La 62%, Ba 33%"}, {"frequency_cm-1": 71, "symmetry": "Au", "allowed_in": "neither Raman nor infrared", "gruneisen_parameter": 1.7, "slope_cm-1_per_GPa": 1.5, "kinetic_energy_and_motion": "La 88%"}, {"frequency_cm-1": 73, "symmetry": "B1g", "allowed_in": "Raman", "gruneisen_parameter": 1.3, "slope_cm-1_per_GPa": 1.1, "kinetic_energy_and_motion": "La 94%"}, {"frequency_cm-1": 75, "symmetry": "B3u", "allowed_in": "infrared", "gruneisen_parameter": 0.8, "slope_cm-1_per_GPa": 0.7, "kinetic_energy_and_motion": "Ba 56%, La 38%"}, {"frequency_cm-1": 76, "symmetry": "Ag", "allowed_in": "Raman", "gruneisen_parameter": 3.7, "slope_cm-1_per_GPa": 3.4, "kinetic_energy_and_motion": "Ba 81%"}, {"frequency_cm-1": 77, "symmetry": "B2g", "allowed_in": "Raman", "gruneisen_parameter": 0.2, "slope_cm-1_per_GPa": 0.2, "kinetic_energy_and_motion": "Ba 49%, La 48%"}, {"frequency_cm-1": 80, "symmetry": "B3g", "allowed_in": "Raman", "gruneisen_parameter": 1.7, "slope_cm-1_per_GPa": 1.6, "kinetic_energy_and_motion": "La 95%"}, {"frequency_cm-1": 85, "symmetry": "B2u", "allowed_in": "infrared", "gruneisen_parameter": 2.0, "slope_cm-1_per_GPa": 2.0, "kinetic_energy_and_motion": "La 84%"}, {"frequency_cm-1": 90, "symmetry": "B1u", "allowed_in": "infrared", "gruneisen_parameter": 0.2, "slope_cm-1_per_GPa": 0.3, "kinetic_energy_and_motion": "La 78%"}, {"frequency_cm-1": 93, "symmetry": "B2g", "allowed_in": "Raman", "gruneisen_parameter": 1.2, "slope_cm-1_per_GPa": 1.4, "kinetic_energy_and_motion": "Ba 58%, La 40%"}, {"frequency_cm-1": 93, "symmetry": "Ag", "allowed_in": "Raman", "gruneisen_parameter": 3.4, "slope_cm-1_per_GPa": 3.9, "kinetic_energy_and_motion": "Ba 66%, La 22%"}, {"frequency_cm-1": 93, "symmetry": "B3g", "allowed_in": "Raman", "gruneisen_parameter": 1.6, "slope_cm-1_per_GPa": 1.8, "kinetic_energy_and_motion": "La 96%"}, {"frequency_cm-1": 101, "symmetry": "B1g", "allowed_in": "Raman", "gruneisen_parameter": 1.8, "slope_cm-1_per_GPa": 2.2, "kinetic_energy_and_motion": "La 88%"}, {"frequency_cm-1": 105, "symmetry": "B3u", "allowed_in": "infrared", "gruneisen_parameter": 3.8, "slope_cm-1_per_GPa": 4.8, "kinetic_energy_and_motion": "La 41%, Ba 32%, O 27%"}, {"frequency_cm-1": 111, "symmetry": "B1u", "allowed_in": "infrared", "gruneisen_parameter": 2.3, "slope_cm-1_per_GPa": 3.2, "kinetic_energy_and_motion": "La 54%, O 29%, Ba 17%"}, {"frequency_cm-1": 111, "symmetry": "B2g", "allowed_in": "Raman", "gruneisen_parameter": 3.0, "slope_cm-1_per_GPa": 4.0, "kinetic_energy_and_motion": "O 47%, La 31%, Ba 22%"}, {"frequency_cm-1": 120, "symmetry": "B3u", "allowed_in": "infrared", "gruneisen_parameter": 2.5, "slope_cm-1_per_GPa": 3.7, "kinetic_energy_and_motion": "La 41%, Ba 39%, O 20%"}, {"frequency_cm-1": 124, "symmetry": "B1u", "allowed_in": "infrared", "gruneisen_parameter": 1.8, "slope_cm-1_per_GPa": 2.7, "kinetic_energy_and_motion": "Ba 52%, La 39%"}, {"frequency_cm-1": 124, "symmetry": "Ag", "allowed_in": "Raman", "gruneisen_parameter": 1.0, "slope_cm-1_per_GPa": 1.5, "kinetic_energy_and_motion": "La 53%, O 46%"}, {"frequency_cm-1": 135, "symmetry": "B2g", "allowed_in": "Raman", "gruneisen_parameter": 1.1, "slope_cm-1_per_GPa": 1.8, "kinetic_energy_and_motion": "O 49%, La 38%"}, {"frequency_cm-1": 143, "symmetry": "B2g", "allowed_in": "Raman", "gruneisen_parameter": 1.3, "slope_cm-1_per_GPa": 2.2, "kinetic_energy_and_motion": "La 49%, Ba 45%"}, {"frequency_cm-1": 146, "symmetry": "B1u", "allowed_in": "infrared", "gruneisen_parameter": 1.8, "slope_cm-1_per_GPa": 3.1, "kinetic_energy_and_motion": "O 62%, La 19%, Ba 18%"}, {"frequency_cm-1": 149, "symmetry": "B3u", "allowed_in": "infrared", "gruneisen_parameter": 0.5, "slope_cm-1_per_GPa": 0.8, "kinetic_energy_and_motion": "La 60%, O 25%, Ba 15%"}, {"frequency_cm-1": 150, "symmetry": "Ag", "allowed_in": "Raman", "gruneisen_parameter": 0.5, "slope_cm-1_per_GPa": 0.9, "kinetic_energy_and_motion": "La 91%"}, {"frequency_cm-1": 159, "symmetry": "B1u", "allowed_in": "infrared", "gruneisen_parameter": 1.2, "slope_cm-1_per_GPa": 2.3, "kinetic_energy_and_motion": "O 46%, La 34%, Ba 21%"}, {"frequency_cm-1": 165, "symmetry": "Ag", "allowed_in": "Raman", "gruneisen_parameter": 2.3, "slope_cm-1_per_GPa": 4.5, "kinetic_energy_and_motion": "O 57%, La 36%"}, {"frequency_cm-1": 165, "symmetry": "B2g", "allowed_in": "Raman", "gruneisen_parameter": 1.2, "slope_cm-1_per_GPa": 2.4, "kinetic_energy_and_motion": "La 68%, O 25%"}, {"frequency_cm-1": 177, "symmetry": "B3u", "allowed_in": "infrared", "gruneisen_parameter": 0.57, "slope_cm-1_per_GPa": 1.2, "kinetic_energy_and_motion": "O 47%, La 36%, Ba 17%"}, {"frequency_cm-1": 181, "symmetry": "B2g", "allowed_in": "Raman", "gruneisen_parameter": 0.67, "slope_cm-1_per_GPa": 1.5, "kinetic_energy_and_motion": "La 88%"}, {"frequency_cm-1": 194, "symmetry": "B2u", "allowed_in": "infrared", "gruneisen_parameter": 2.62, "slope_cm-1_per_GPa": 6.2, "kinetic_energy_and_motion": "O 87%; stretches La–O"}, {"frequency_cm-1": 196, "symmetry": "Ag", "allowed_in": "Raman", "gruneisen_parameter": 0.45, "slope_cm-1_per_GPa": 1.1, "kinetic_energy_and_motion": "La 59%, O 26%, Ba 16%"}, {"frequency_cm-1": 203, "symmetry": "Au", "allowed_in": "neither Raman nor infrared", "gruneisen_parameter": 2.31, "slope_cm-1_per_GPa": 5.7, "kinetic_energy_and_motion": "O 93%; stretches La–O"}, {"frequency_cm-1": 209, "symmetry": "Au", "allowed_in": "neither Raman nor infrared", "gruneisen_parameter": 2.53, "slope_cm-1_per_GPa": 6.4, "kinetic_energy_and_motion": "O 94%; stretches La–O"}, {"frequency_cm-1": 211, "symmetry": "B3u", "allowed_in": "infrared", "gruneisen_parameter": 1.38, "slope_cm-1_per_GPa": 3.5, "kinetic_energy_and_motion": "O 83%, La 17%; stretches La–O"}, {"frequency_cm-1": 213, "symmetry": "B2u", "allowed_in": "infrared", "gruneisen_parameter": 2.2, "slope_cm-1_per_GPa": 5.7, "kinetic_energy_and_motion": "O 98%; stretches La–O"}, {"frequency_cm-1": 219, "symmetry": "B1g", "allowed_in": "Raman", "gruneisen_parameter": 1.94, "slope_cm-1_per_GPa": 5.2, "kinetic_energy_and_motion": "O 96%; stretches La–O"}, {"frequency_cm-1": 220, "symmetry": "B1u", "allowed_in": "infrared", "gruneisen_parameter": 1.75, "slope_cm-1_per_GPa": 4.7, "kinetic_energy_and_motion": "O 76%, La 22%; stretches La–O"}, {"frequency_cm-1": 223, "symmetry": "B3g", "allowed_in": "Raman", "gruneisen_parameter": 1.55, "slope_cm-1_per_GPa": 4.2, "kinetic_energy_and_motion": "O 98%; stretches La–O"}, {"frequency_cm-1": 226, "symmetry": "B3u", "allowed_in": "infrared", "gruneisen_parameter": 1.42, "slope_cm-1_per_GPa": 3.9, "kinetic_energy_and_motion": "O 76%, La 23%"}, {"frequency_cm-1": 227, "symmetry": "B1u", "allowed_in": "infrared", "gruneisen_parameter": 0.86, "slope_cm-1_per_GPa": 2.4, "kinetic_energy_and_motion": "O 75%, La 25%; stretches La–O"}, {"frequency_cm-1": 228, "symmetry": "Ag", "allowed_in": "Raman", "gruneisen_parameter": 0.22, "slope_cm-1_per_GPa": 0.6, "kinetic_energy_and_motion": "O 62%, La 33%"}, {"frequency_cm-1": 231, "symmetry": "B2g", "allowed_in": "Raman", "gruneisen_parameter": 1.05, "slope_cm-1_per_GPa": 3.0, "kinetic_energy_and_motion": "O 90%; stretches La–O"}, {"frequency_cm-1": 234, "symmetry": "B3g", "allowed_in": "Raman", "gruneisen_parameter": 2.09, "slope_cm-1_per_GPa": 5.9, "kinetic_energy_and_motion": "O 98%; stretches La–O"}, {"frequency_cm-1": 234, "symmetry": "B1g", "allowed_in": "Raman", "gruneisen_parameter": 1.72, "slope_cm-1_per_GPa": 4.9, "kinetic_energy_and_motion": "O 99%; stretches La–O"}, {"frequency_cm-1": 251, "symmetry": "Ag", "allowed_in": "Raman", "gruneisen_parameter": 1.44, "slope_cm-1_per_GPa": 4.4, "kinetic_energy_and_motion": "O 83%, La 17%; stretches La–O"}, {"frequency_cm-1": 257, "symmetry": "Au", "allowed_in": "neither Raman nor infrared", "gruneisen_parameter": 1.99, "slope_cm-1_per_GPa": 6.2, "kinetic_energy_and_motion": "O 99%; stretches La–O"}, {"frequency_cm-1": 263, "symmetry": "B2u", "allowed_in": "infrared", "gruneisen_parameter": 2.05, "slope_cm-1_per_GPa": 6.6, "kinetic_energy_and_motion": "O 99%; stretches La–O"}, {"frequency_cm-1": 268, "symmetry": "B2g", "allowed_in": "Raman", "gruneisen_parameter": 1.03, "slope_cm-1_per_GPa": 3.4, "kinetic_energy_and_motion": "O 97%; stretches La–O"}, {"frequency_cm-1": 274, "symmetry": "B3u", "allowed_in": "infrared", "gruneisen_parameter": 0.9, "slope_cm-1_per_GPa": 3.0, "kinetic_energy_and_motion": "O 91%; stretches La–O"}, {"frequency_cm-1": 280, "symmetry": "B1u", "allowed_in": "infrared", "gruneisen_parameter": 1.13, "slope_cm-1_per_GPa": 3.9, "kinetic_energy_and_motion": "O 89%; stretches La–O"}, {"frequency_cm-1": 284, "symmetry": "B3g", "allowed_in": "Raman", "gruneisen_parameter": 1.89, "slope_cm-1_per_GPa": 6.5, "kinetic_energy_and_motion": "O 99%; stretches La–O"}, {"frequency_cm-1": 287, "symmetry": "B1g", "allowed_in": "Raman", "gruneisen_parameter": 1.93, "slope_cm-1_per_GPa": 6.7, "kinetic_energy_and_motion": "O 99%; stretches La–O"}, {"frequency_cm-1": 300, "symmetry": "B2g", "allowed_in": "Raman", "gruneisen_parameter": 0.53, "slope_cm-1_per_GPa": 1.9, "kinetic_energy_and_motion": "O 91%"}, {"frequency_cm-1": 300, "symmetry": "Ag", "allowed_in": "Raman", "gruneisen_parameter": 0.58, "slope_cm-1_per_GPa": 2.1, "kinetic_energy_and_motion": "O 93%"}, {"frequency_cm-1": 321, "symmetry": "Ag", "allowed_in": "Raman", "gruneisen_parameter": 1.16, "slope_cm-1_per_GPa": 4.5, "kinetic_energy_and_motion": "O 97%; stretches La–O"}, {"frequency_cm-1": 326, "symmetry": "B1u", "allowed_in": "infrared", "gruneisen_parameter": 1.41, "slope_cm-1_per_GPa": 5.6, "kinetic_energy_and_motion": "O 98%; stretches La–O"}, {"frequency_cm-1": 335, "symmetry": "Ag", "allowed_in": "Raman", "gruneisen_parameter": 1.08, "slope_cm-1_per_GPa": 4.4, "kinetic_energy_and_motion": "O 98%; stretches La–O"}, {"frequency_cm-1": 337, "symmetry": "B3u", "allowed_in": "infrared", "gruneisen_parameter": 1.45, "slope_cm-1_per_GPa": 5.9, "kinetic_energy_and_motion": "O 98%; stretches La–O"}, {"frequency_cm-1": 342, "symmetry": "B2u", "allowed_in": "infrared", "gruneisen_parameter": 1.65, "slope_cm-1_per_GPa": 6.9, "kinetic_energy_and_motion": "O 97%; stretches La–O"}, {"frequency_cm-1": 342, "symmetry": "B1g", "allowed_in": "Raman", "gruneisen_parameter": 1.69, "slope_cm-1_per_GPa": 7.0, "kinetic_energy_and_motion": "O 96%; stretches La–O"}, {"frequency_cm-1": 342, "symmetry": "B3g", "allowed_in": "Raman", "gruneisen_parameter": 1.71, "slope_cm-1_per_GPa": 7.1, "kinetic_energy_and_motion": "O 96%; stretches La–O"}, {"frequency_cm-1": 343, "symmetry": "Au", "allowed_in": "neither Raman nor infrared", "gruneisen_parameter": 1.66, "slope_cm-1_per_GPa": 6.9, "kinetic_energy_and_motion": "O 97%; stretches La–O"}, {"frequency_cm-1": 344, "symmetry": "B2g", "allowed_in": "Raman", "gruneisen_parameter": 1.19, "slope_cm-1_per_GPa": 5.0, "kinetic_energy_and_motion": "O 97%; stretches La–O"}, {"frequency_cm-1": 399, "symmetry": "Ag", "allowed_in": "Raman", "gruneisen_parameter": 0.84, "slope_cm-1_per_GPa": 4.1, "kinetic_energy_and_motion": "O 99%"}, {"frequency_cm-1": 406, "symmetry": "B1u", "allowed_in": "infrared", "gruneisen_parameter": 0.62, "slope_cm-1_per_GPa": 3.0, "kinetic_energy_and_motion": "O 92%"}, {"frequency_cm-1": 406, "symmetry": "B3u", "allowed_in": "infrared", "gruneisen_parameter": 0.76, "slope_cm-1_per_GPa": 3.8, "kinetic_energy_and_motion": "O 92%"}, {"frequency_cm-1": 414, "symmetry": "B2g", "allowed_in": "Raman", "gruneisen_parameter": 0.87, "slope_cm-1_per_GPa": 4.4, "kinetic_energy_and_motion": "O 92%"}, {"frequency_cm-1": 478, "symmetry": "B1u", "allowed_in": "infrared", "gruneisen_parameter": 0.67, "slope_cm-1_per_GPa": 3.9, "kinetic_energy_and_motion": "O 97%; stretches La–O"}, {"frequency_cm-1": 479, "symmetry": "B3u", "allowed_in": "infrared", "gruneisen_parameter": 0.51, "slope_cm-1_per_GPa": 3.0, "kinetic_energy_and_motion": "O 92%; stretches La–O"}, {"frequency_cm-1": 482, "symmetry": "B2g", "allowed_in": "Raman", "gruneisen_parameter": 0.86, "slope_cm-1_per_GPa": 5.1, "kinetic_energy_and_motion": "O 96%; stretches La–O"}, {"frequency_cm-1": 520, "symmetry": "B3u", "allowed_in": "infrared", "gruneisen_parameter": 0.72, "slope_cm-1_per_GPa": 4.6, "kinetic_energy_and_motion": "O 99%; stretches La–O"}, {"frequency_cm-1": 530, "symmetry": "B1u", "allowed_in": "infrared", "gruneisen_parameter": 0.71, "slope_cm-1_per_GPa": 4.6, "kinetic_energy_and_motion": "O 96%; stretches La–O"}, {"frequency_cm-1": 533, "symmetry": "Ag", "allowed_in": "Raman", "gruneisen_parameter": 0.68, "slope_cm-1_per_GPa": 4.4, "kinetic_energy_and_motion": "O 97%; stretches La–O"}, {"frequency_cm-1": 539, "symmetry": "B2g", "allowed_in": "Raman", "gruneisen_parameter": 0.67, "slope_cm-1_per_GPa": 4.4, "kinetic_energy_and_motion": "O 95%; stretches La–O"}], "bulk_modulus_GPa": 82, "percent_change_of_axes_for_1_percent_of_volume": {"a": 0.58, "b": 0.07, "c": 0.34}}, "ground_state": {"method": "r²SCAN", "program": "dft", "energy_above_hull_meV_per_atom": 0, "magnetic_order": "none"}, "notes_on_the_results": {"notes": ["A separate calculation of its harmonic spectrum, by frozen waves, found no imaginary mode at its own wavevectors.", "The remaining notes are on the crystal's structure and ground state.", "Learned potentials relaxed some other structures of this formula and put them higher, and DFT didn't calculate them, so one may still be lower."]}, "run_times": {"this_property": ["r²SCAN relaxation in a fixed cell, 8 runs (28 atoms, 84 k-points): from 21 s (3 steps) to 39 s (4 steps) on 16 vCPUs, summing to 4.1 min.", "r²SCAN DFPT Γ-point phonons with their ground state, 3 runs (28 atoms, 20 k-points): 50 to 67 s each on 16 vCPUs (AMD EPYC), summing to 2.9 min.", "Together these used 1.9 vCPU-hours."]}}